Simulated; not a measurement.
{"formula": "LaYPt4Sn2", "space_group": "P-6m2", "property": "Mössbauer parameters", "of": {"nucleus": "119Sn"}, "method": {"name": "r²SCAN", "program": "dft", "known_error": "In our tests its isomer shifts missed 27 measured ones by 0.12 mm/s on average, and its splittings were typically a quarter off, and too large for tin(II)."}, "notes": ["The parameters are for atoms at rest. Velocities are for the γ ray of 23.87 keV. The splitting has the sign of eQVzz, for the excited level's tabulated quadrupole moment Q of −132 mb (Stone, IAEA, INDC(NDS)-0833, 2021).", "The isomer shift is against CaSnO₃ or SnO₂, from the density at the nucleus by a straight line that is fitted to the measured shifts of 27 sites. How well it ranks similar crystals hasn't been tested.", "Spin–orbit coupling is left out, which can move the gradients at and beside Pt and Sn. In our tests it moved some heavy elements' by next to nothing, and Bi's in Bi₂Se₃ by over half."], "values": {"sites": {"Sn": {"isomer_shift_mm_per_s": 1.54, "quadrupole_splitting_mm_per_s": -1.18, "Vzz_1e21_V_per_m2": 14.3, "asymmetry": 0, "Vzz_axis": "along c"}}}, "structure": {"cell": {"a": 4.569, "c": 9.356}, "sites": [["La", "1a", 0, 0, 0], ["Y", "1d", "1/3", "2/3", 0.5], ["Pt", "2g", 0, 0, 0.344], ["Pt", "2h", "1/3", "2/3", 0.1762], ["Sn", "2i", "2/3", "1/3", 0.2595]], "relaxed_in": "r²SCAN", "starting_structure": "a calculated one from the Open Quantum Materials Database"}, "ground_state": {"method": "r²SCAN", "program": "dft", "energy_above_hull_meV_per_atom": 39, "magnetic_order": "none"}, "notes_on_the_results": {"notes": ["By Löwdin's projections, Sn's valence shell holds 1.38 s and 2.88 p electrons, of which the p orbital along the axis of Vzz holds 0.89 electrons, and the two across it 1.00 each on average. These counts move charge from anions to cations, so they compare only between sites with like neighbours, and to about 0.03 electron. In our tests an imbalance of under 0.2 electron followed the gradient poorly. In a few test crystals an s electron was worth about +3.6 mm/s of shift, and a p electron −0.4."]}, "run_times": {"this_property": ["r²SCAN single point with electric field gradients (8 atoms, 2,916 k-points): 19 s on 16 vCPUs (AMD EPYC).", "r²SCAN single point with electric field gradients (8 atoms, 1,372 k-points): 29 s on 4 vCPUs (AMD EPYC).", "r²SCAN single point (8 atoms, 726 k-points): 32 s on 4 vCPUs (AMD EPYC).", "Together these used 9.1 vCPU-minutes."]}}